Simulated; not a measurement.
{"formula": "Co2Pt3", "space_group": "I4/mmm", "property": "surface energy and work function", "of": {"face": "(1 0 1)", "termination": "Co, with Pt at 0.56 Å beneath it as cut"}, "method": {"name": "r²SCAN on a slab", "program": "dft", "known_error": "In our r²SCAN tests on four faces of Fe and Ni, work functions were 0.25 to 1.0 eV too low, and Fe's mean surface energy matched measurement; other magnets' are untested."}, "notes": ["The slab was started in the crystal's magnetic order, and no other was tried at the face.", "The surface stress is rough: in our test on one face of a metal, it went from 0.8 to 1.9 N/m with the mesh and the thickness.", "The moments are sizes, for each element's outermost atoms, however deep those lie. Each is within a sphere whose radius is about 0.4 of its atom's shortest bond, so a change in that bond at the face changes the value by that alone.", "The cut breaks 31.1 Co–Pt (2.62 to 2.66 Å), 19.4 Pt–Pt (2.70 to 2.86 Å) and 7.8 Co–Co (2.70 Å) bonds per nm², for the two new faces together.", "The slab is bare and stoichiometric. A learned potential (PET-OMat) chose its cut and starting positions, from which r²SCAN relaxed it. A reconstruction may have been missed, and no other thickness was tried.", "The values leave out spin–orbit coupling.", "The remaining notes are on the crystal's structure and ground state.", "r²SCAN puts the magnetic metals Cr, Fe and Co too low in energy beside many of their compounds, so one that has been made can seem unstable, most of all where that element is among its competing phases.", "r²SCAN can give a metal moments that are too large, or that the real one lacks, and can choose the wrong order."], "structure": {"cell": {"a": 2.699, "c": 18.881}, "sites": [["Co", "4e", 0, 0, 0.4016], ["Pt", "2a", 0, 0, 0], ["Pt", "4e", 0, 0, 0.1936]], "relaxed_in": "r²SCAN", "starting_structure": "a calculated one from the Alexandria database", "slab": {"atoms": 20, "thickness_A": 10.7, "surface_cell": {"a": 2.7, "b": 9.63, "gamma": 98.1}}}, "values": {"surface_energy_J_per_m2": 2.13, "work_function_eV": 4.74, "tensile_surface_stress_averaged_over_directions_N_per_m": 1.4, "outer_atoms_move_out_from_slab_middle_A": {"Co": -0.27}, "moment_within_spheres_of_topmost_atoms_μB": {"Co": 2.24, "Pt": 0.35}, "their_moment_within_spheres_in_the_crystal_μB": {"Co": 2.24, "Pt": 0.34}}, "ground_state": {"method": "r²SCAN", "program": "dft", "energy_above_hull_meV_per_atom": 1, "magnetic_order": "ferromagnetic"}, "run_times": {"this_property": ["The learned potential PET-OMat, first guess at the structure, which DFT may not use (5 atoms): 10 s on 4 vCPUs (Intel Xeon).", "The learned potential PET-OMat, screening and relaxations of candidate slabs, 3 runs (at most 96 atoms): from 20 s (1 face) to 2.1 min (14 faces) on 16 vCPUs, summing to 3.0 min.", "r²SCAN relaxation in a fixed cell (25 atoms, 56 k-points, spin-polarised, cell with vacuum, 5 steps): 7 s on one H100 GPU.", "r²SCAN single point (25 atoms, 105 k-points, spin-polarised, cell with vacuum): 99 s on 16 vCPUs (AMD EPYC).", "r²SCAN single point, 2 runs (5 atoms, spin-polarised): 95 s (3,087 k-points) and 1.9 min (3,150 k-points) on 4 vCPUs (Intel Xeon).", "r²SCAN relaxation in a fixed cell, 2 runs (spin-polarised, cell with vacuum): 31 s (10 atoms, 196 k-points, 5 steps) and 4.0 min (20 atoms, 56 k-points, 8 steps) on 16 vCPUs.", "r²SCAN single point, 3 runs (spin-polarised): from 11 s (10 atoms, 441 k-points, cell with vacuum) to 4.3 min (20 atoms, 126 k-points, cell with vacuum) on 16 vCPUs, summing to 5.0 min.", "Together these used 4.0 vCPU-hours and 7 s of an H100.", "These runs were for 3 cuts of its faces together."]}}